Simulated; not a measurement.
{"series": "on hydroxylated hexagonal La₂O₃(0001), with 10.0 OH per nm²: AlCl₃ monomer loses one Cl after another, the first as it arrives from the gas", "what_changes": "the number of ligands already lost", "about": "These values are gathered from the members' own records, and the series may have further members that aren't given here. A pair of members is compared in the methods that have both. The methods disagree on it if two put it in opposite orders, each by more than any stated margin, and it's otherwise too close to tell if one is within that margin. Signs are counted likewise. A percentage is null where the mean size is within the margin. Agreement between methods doesn't show that they're right.", "quantities": [{"quantity": "the largest rise on the whole way from the reactants to the products, any desorption included, in eV", "methods_and_checks": ["Plane-wave PAW DFT on slabs in the DFT code, with no zero-point terms. A learned potential proposed the structures, r²SCAN+rVV10 converged them, and any other method is a single point on those. This sort of step missed our check against measurements. Against 4 measured apparent activation energies, of silanes with silica's OH and of water with Al–CH₃, with zero-point terms added, r²SCAN+rVV10 was off by 0.27 eV on average (31% of their mean size), and too low in 2. On the same structures the error was 0.26 eV (30%) in HSE06-D3(BJ), 0.28 eV (33%) in rev-vdW-DF2, 0.48 eV (56%) in RPBE. Of 5 differences over 0.3 eV between those cases, r²SCAN+rVV10 had the right sign in 3, and was off by 0.45 eV (55%) on average. One reference was measured in supercritical CO₂, and one is our slope through two measured rates. No barrier of a metal precursor, or on a nitride, was checked. As a rough test of energies, one molecule's ligand exchanges in r²SCAN+rVV10 released this share of a whole cycle's measured heat, which includes the film's condensation: 72% for Al₂O₃. RPBE has no dispersion term, so can put a state that dispersion binds, as it does a large adsorbed molecule, far too high. The methods' agreement is therefore also counted without it."], "members": [{"member": "0", "note": "Its own record lists a doubt. Its barrier is out of a deeper well, in which a ligand has passed to the surface.", "r²SCAN+rVV10": 1.8, "HSE06-D3(BJ)": 1.89, "rev-vdW-DF2": 1.62, "RPBE": 1.18, "ωB97M-V": 1.74}, {"member": "1", "note": "Its own record lists a doubt. ", "r²SCAN+rVV10": 2.22, "HSE06-D3(BJ)": 2.34, "rev-vdW-DF2": 2.02, "RPBE": 1.52, "ωB97M-V": 2.19}], "agreement": {"margin": 0.03, "all methods but RPBE": {"on_each_member's_sign": {"agree": 2, "disagree": 0}, "on_each_pair's_order": {"agree": 1, "disagree": 0}}, "all methods": {"on_each_member's_sign": {"agree": 2, "disagree": 0}, "on_each_pair's_order": {"agree": 1, "disagree": 0}}, "HSE06-D3(BJ) against r²SCAN+rVV10": {"on_each_member's_sign": {"agree": 2, "disagree": 0}, "on_each_pair's_order": {"agree": 1, "disagree": 0}, "mean_difference": 0.105, "mean_absolute_difference_as_percent_of_the_mean_size": 5.2, "mean_absolute_difference_in_changes_between_members_as_percent_of_their_mean_size": 7.1}, "rev-vdW-DF2 against r²SCAN+rVV10": {"on_each_member's_sign": {"agree": 2, "disagree": 0}, "on_each_pair's_order": {"agree": 1, "disagree": 0}, "mean_difference": -0.19, "mean_absolute_difference_as_percent_of_the_mean_size": 9.5, "mean_absolute_difference_in_changes_between_members_as_percent_of_their_mean_size": 4.8}, "ωB97M-V against r²SCAN+rVV10": {"on_each_member's_sign": {"agree": 2, "disagree": 0}, "on_each_pair's_order": {"agree": 1, "disagree": 0}, "mean_difference": -0.045, "mean_absolute_difference_as_percent_of_the_mean_size": 2.2, "mean_absolute_difference_in_changes_between_members_as_percent_of_their_mean_size": 7.1}, "RPBE against r²SCAN+rVV10": {"on_each_member's_sign": {"agree": 2, "disagree": 0}, "on_each_pair's_order": {"agree": 1, "disagree": 0}, "mean_difference": -0.66, "mean_absolute_difference_as_percent_of_the_mean_size": 32.8, "mean_absolute_difference_in_changes_between_members_as_percent_of_their_mean_size": 19.0}}}, {"quantity": "the reaction energy, in eV"}]}